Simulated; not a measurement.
{"formula": "SnTa2Te4", "space_group": "P2_1/c", "property": "band gap", "method": {"name": "HSE06, without phonons or spin–orbit coupling, but for the values that name the coupling", "program": "dft", "known_error": "In our tests on 27 semiconductors to which it gave under 1 eV, HSE06 missed the measured gap by 0.2 eV on average."}, "notes": ["HSE06's band edges were sought on its k-mesh, at points where the ground state's bands lie at or near their edges, and where its own levels pointed to a narrower gap. So a place that symmetry doesn't fix is usually taken from those bands, and is only rough.", "The change that spin–orbit coupling makes to the gap is from HSE06 made self-consistent with it.", "In our tests on 16 gaps under 4 eV, HSE06 with the coupling was 0.2 eV narrower than measured on average, and it can be 1 eV narrower in an ionic crystal.", "Coordinates of k are in the reciprocal axes of the conventional cell."], "caution": "Some of these results are doubtful; see the notes after them.", "structure": {"cell": {"a": 6.733, "b": 8.1, "c": 15.174, "beta": 108.85}, "sites": [["Sn", "4e", 0.2503, 0.1255, 0.251], ["Ta", "4e", 0.1422, 0.0277, 0.7497], ["Ta", "4e", 0.358, 0.7214, 0.75], ["Te", "4e", 0.0467, 0.2487, 0.8821], ["Te", "4e", 0.1439, 0.752, 0.8815], ["Te", "4e", 0.3557, -0.0012, 0.6179], ["Te", "4e", 0.4518, 0.4983, 0.6189]], "relaxed_in": "r²SCAN+rVV10", "starting_structure": "a guess, made by putting other elements into another crystal's structure, and relaxing or resizing it with learned potentials"}, "values": {"band_gap_eV": 0.07, "gap_type": "indirect", "valence_top_at": "Γ", "conduction_bottom_at": "near k = (0, 0.21, 0)", "least_direct_gap_eV": 0.16, "least_direct_gap_at": "Γ", "band_gap_with_spin_orbit_eV": 0.0}, "ground_state": {"method": "r²SCAN+rVV10", "program": "dft", "energy_above_hull_meV_per_atom": 0, "band_gap_eV": 0.0, "band_gap_with_spin_orbit_eV": 0.0, "magnetic_order": "none"}, "notes_on_the_results": {"notes": ["At their nearest, the two edges' k-points lie 0.16 Å⁻¹ apart.", "With the coupling, any gap is under 0.05 eV.", "The remaining notes are on the crystal's structure and ground state.", "The ground state's bands, in r²SCAN+rVV10, touch or overlap only slightly, and that functional can close a real gap."]}, "run_times": {"this_property": ["HSE06 single point with band energies, 6 runs (28 atoms): from 33 s (18 k-points, bands at 4 k-points) to 94 s (18 k-points, bands at 7 k-points) on 32 vCPUs, summing to 6.9 min.", "HSE06 single point with band energies, 3 runs (28 atoms, 6 k-points): from 40 s (bands at 3 k-points) to 61 s (bands at 5 k-points) on 16 vCPUs (Intel Xeon), summing to 2.4 min.", "HSE06 single point, 2 runs (28 atoms): 27 s (18 k-points) and 65 s (12 k-points) on 32 vCPUs.", "HSE06 single point (28 atoms, 6 k-points): 32 s on 16 vCPUs (Intel Xeon).", "HSE06+SOC single point with band energies (28 atoms, 12 k-points, bands at 1 k-point): 8.7 min on 8 vCPUs (AMD EPYC).", "Together these used 6.5 vCPU-hours."]}}